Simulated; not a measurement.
{"formula": "Ti2Sb", "space_group": "I4/mmm", "property": "altermagnetism and spin splitting", "method": {"name": "r²SCAN", "program": "dft", "known_error": "Its classing of a given order agreed with a second analysis for all 137 antiferromagnets in our tests, so it is as sure as the calculated order and structure."}, "notes": ["The values leave out spin–orbit coupling."], "caution": "The crystal's structure or ground state is in some doubt; see the notes after the results.", "values": {"is_altermagnet": false, "largest_spin_moment_within_a_sphere_μB": 0.34}, "structure": {"cell": {"a": 3.535, "c": 8.753}, "sites": [["Ti", "4e", 0, 0, 0.3355], ["Sb", "2a", 0, 0, 0]], "relaxed_in": "r²SCAN", "starting_structure": "a calculated one from the Open Quantum Materials Database"}, "ground_state": {"method": "r²SCAN", "program": "dft", "energy_above_hull_meV_per_atom": 60, "magnetic_order": "antiferromagnetic", "kind_of_order_is_decided_in_this_method": false}, "notes_on_the_results": {"notes": ["In the calculated order, spins are parallel out to 2.88 Å, and opposed in all of the Ti–Ti pairs at 2.91 Å and in none at 3.54 Å. The real crystal's pattern can be another.", "It isn't an altermagnet, since a translation takes one spin's atoms to the other's, which makes the two spins' bands the same at every k-point. None of the orders that were searched is one.", "The remaining notes are on the crystal's structure and ground state.", "The crystal lies 60 meV per atom above another structure of this formula, one from our own calculations in space group Cmce.", "The magnetic order is undecided, since the lowest states are too close to rank with confidence. DFT often gives a metal weak moments that the real one lacks, so this one's may not be real."]}}